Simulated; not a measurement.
{"material": "amorphous As₃₉Sb₇Se₅₄", "family": "chalcogenide glasses", "design": {"Ge": 0, "As": 39, "Sb": 7, "Si": 0, "Ga": 0, "chalcogens": {"Se": 100}}, "nominal_atomic_percent": {"As": 39, "Sb": 7, "Se": 54.0}, "method": "One small cell of this glass, which a learned potential quenched from the melt. r²SCAN-D3 in the DFT code relaxed the atoms without spin, in a cell whose volume the potential had set, and HSE06 was run on the result. A gap lies between a cell's highest filled and lowest empty levels at Γ. The gap without tail states leaves about four orbitals per hundred atoms out of each band. The formation energy is from the elements' crystals, with no correction. The quench is many orders of magnitude faster than any real melt's, and the glass has no hydrogen or pores, so a deposited film may be denser or lighter. This composition may crystallise or unmix when it is really melted. In tests r²SCAN-D3 lowered the potential's resting cells by 20 to 75 meV/atom, so the potential's structures are approximate. No glass with Sb and without Ge was compared with measurements. In such selenides this potential has given Sb four Se at 2.72 Å, where measured Ge–Ga–Sb–Se glasses have three at 2.58 Å, so this network may be its artefact.", "check_against_measurements": "None of these values has been checked against measurements.", "atoms_in_the_cell": {"As": 32, "Sb": 6, "Se": 44}, "shows_crystalline_order": false, "formation_energy_ev_per_atom": -0.038, "r2scan_gap_ev": 1.214, "r2scan_gap_without_tail_states_ev": 1.59, "hse06_gap_ev": 1.639, "hse06_gap_without_tail_states_ev": 2.042, "relaxation": {"converged": true, "steps": 37, "energy_change_ev": -2.428, "largest_force_left_ev_per_angstrom": 0.059}, "structure_from_the_learned_potential": {"cubic_cell_side_angstrom": 13.525, "positions_angstrom": {"As": [[6.372, 12.113, 12.114], [4.101, 2.834, 12.391], [13.103, 11.105, 9.848], [0.16, 11.231, 2.425], [5.448, 7.661, 2.782], [11.769, 11.902, 7.917], [0.761, 0.985, 2.035], [1.442, 9.717, 12.335], [11.686, 12.473, 11.369], [3.667, 1.74, 10.126], [10.068, 3.652, 0.187], [13.128, 2.153, 3.901], [0.006, 6.495, 8.294], [7.479, 7.481, 9.324], [11.191, 7.773, 1.63], [6.043, 0.164, 8.749], [12.921, 4.34, 2.627], [12.535, 10.942, 4.645], [10.389, 13.322, 9.42], [12.138, 1.529, 9.169], [4.816, 8.94, 11.471], [3.915, 8.033, 7.118], [3.348, 2.59, 3.625], [12.451, 8.43, 4.846], [2.365, 13.159, 12.883], [1.94, 4.857, 10.649], [7.01, 10.524, 4.031], [11.913, 8.958, 10.395], [10.185, 8.501, 3.84], [9.133, 9.654, 12.708], [4.954, 12.937, 3.395], [6.957, 5.873, 7.443]], "Sb": [[7.608, 1.226, 5.899], [9.873, 2.39, 3.527], [7.828, 3.922, 10.78], [2.218, 5.758, 5.07], [10.333, 4.358, 7.873], [7.086, 6.593, 0.068]], "Se": [[13.119, 5.442, 10.453], [9.054, 5.959, 6.292], [2.722, 8.328, 5.05], [13.392, 0.13, 7.626], [1.552, 2.61, 5.26], [1.778, 12.77, 3.382], [1.375, 7.702, 13.375], [4.619, 1.063, 5.118], [7.482, 3.209, 4.048], [1.933, 3.741, 12.807], [12.498, 3.413, 0.455], [2.956, 13.019, 10.534], [1.784, 2.904, 9.219], [4.427, 4.682, 4.158], [6.214, 10.53, 10.281], [7.011, 4.036, 13.284], [12.672, 4.819, 6.798], [11.305, 9.782, 0.262], [10.096, 2.866, 11.414], [7.139, 0.519, 10.867], [4.805, 11.036, 4.865], [2.722, 9.154, 10.292], [4.202, 0.89, 0.293], [5.462, 6.804, 10.453], [9.739, 9.949, 10.366], [8.571, 11.941, 13.128], [13.057, 0.912, 11.336], [13.383, 7.87, 2.682], [7.544, 6.437, 2.641], [3.235, 5.742, 7.469], [6.133, 7.737, 6.153], [12.425, 13.068, 1.513], [7.696, 12.493, 7.475], [4.563, 6.803, 0.691], [9.085, 6.244, 10.632], [10.296, 10.896, 3.78], [7.401, 12.816, 3.278], [3.175, 10.989, 0.04], [11.714, 8.096, 8.16], [6.252, 9.771, 1.864], [9.386, 1.548, 1.093], [6.49, 2.42, 7.907], [10.646, 4.886, 3.206], [10.166, 2.045, 6.616]]}}, "structure_relaxed_by_dft": {"cubic_cell_side_angstrom": 13.525, "positions_angstrom": {"As": [[5.779, 12.157, 11.72], [4.331, 2.84, 11.847], [13.005, 11.17, 10.47], [0.609, 10.792, 3.082], [4.969, 7.828, 2.151], [12.024, 11.86, 8.28], [1.046, 0.438, 2.191], [1.412, 9.646, 12.912], [11.023, 12.177, 11.555], [3.792, 1.548, 9.705], [10.491, 3.401, 13.475], [13.305, 1.974, 3.711], [13.321, 6.602, 8.338], [7.434, 7.544, 9.031], [10.091, 8.118, 2.524], [6.643, 0.16, 8.482], [13.183, 4.019, 2.301], [12.96, 10.619, 5.315], [10.473, 13.452, 9.439], [12.994, 1.712, 9.12], [4.754, 9.073, 11.298], [3.654, 7.988, 6.858], [3.358, 2.474, 3.587], [12.337, 8.22, 5.117], [2.199, 13.497, 12.727], [1.96, 4.866, 10.329], [7.177, 10.56, 3.501], [11.936, 8.917, 10.725], [9.922, 8.966, 4.916], [8.3, 9.799, 13.205], [5.006, 12.96, 3.451], [6.822, 5.975, 7.175]], "Sb": [[7.992, 1.285, 5.717], [10.035, 1.99, 3.147], [7.863, 3.981, 10.97], [1.927, 5.713, 4.759], [10.115, 4.204, 7.691], [7.542, 6.518, 0.268]], "Se": [[13.202, 5.504, 10.53], [8.954, 5.922, 6.057], [2.505, 8.312, 4.747], [0.136, 13.461, 7.591], [1.567, 2.603, 5.203], [1.953, 12.655, 4.019], [2.108, 8.037, 0.851], [4.796, 1.181, 5.11], [7.713, 2.967, 3.761], [2.206, 3.808, 12.426], [12.87, 2.818, 0.204], [2.983, 12.999, 10.449], [1.803, 2.79, 8.871], [4.07, 4.761, 3.54], [6.008, 10.646, 9.864], [7.433, 3.958, 0.035], [12.499, 4.885, 6.865], [9.857, 10.285, 1.44], [10.222, 2.897, 11.107], [6.613, 0.731, 10.809], [5.34, 11.17, 5.012], [2.456, 9.16, 10.671], [4.238, 1.107, 13.48], [5.239, 7.116, 9.921], [9.782, 10.029, 10.976], [8.007, 12.113, 12.799], [12.919, 0.822, 11.264], [12.521, 8.02, 2.695], [7.099, 6.697, 2.806], [3.08, 5.648, 7.113], [5.945, 7.872, 5.96], [12.743, 12.405, 1.895], [8.657, 12.409, 8.205], [4.954, 6.807, 0.0], [8.921, 6.315, 10.496], [10.708, 11.257, 4.744], [7.471, 12.867, 2.932], [2.892, 11.421, 0.238], [11.437, 8.093, 8.497], [5.894, 10.038, 1.483], [9.605, 1.31, 0.65], [7.034, 2.503, 7.837], [10.911, 4.45, 2.963], [10.487, 2.019, 6.324]]}}, "run_times": ["a learned potential's quench at 0.5 K/ps in LAMMPS, 4 melts to a run, 4 runs (400 atoms): 5,578 to 5,833 s each on 4 vCPUs (AMD EPYC).", "a learned potential's quench of 6 small cells in LAMMPS (82 atoms): 216 s on 4 vCPUs (AMD EPYC).", "r²SCAN-D3 relaxation, 6 runs (79 to 82 atoms): 150 to 510 s each on 16 vCPUs (AMD EPYC, Intel Xeon).", "r²SCAN-D3 single point, 6 runs (79 to 82 atoms): 8 to 34 s each on 16 vCPUs (AMD EPYC, Intel Xeon).", "HSE06 single point, 6 runs (79 to 82 atoms): 27 to 95 s each on 16 vCPUs (AMD EPYC, Intel Xeon)."]}